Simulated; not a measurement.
{"formula": "Hg5Te4S", "space_group": "R3m", "property": "plasma frequency and Fermi velocity", "method": {"name": "r²SCAN+rVV10", "program": "The DFT code and BoltzTraP2 26.3.1", "known_error": "In our tests on 28 metals, its plasma frequencies missed the measured ones by 13% in the median and were mostly too high, most of all in the magnets Fe and FeSn, at 1.7 and 2.6 times the measured."}, "notes": ["BoltzTraP2 interpolated the bands from 512 irreducible k-points. The sums over the Fermi surface are at 300 K, without spin–orbit coupling. The plasma frequency is Drude's, unscreened. All electrons are taken to have one mean free path λ, which isn't calculated. Correlations that make electrons heavier are left out."], "caution": "Some of these results are doubtful; see the notes after them.", "values": {"plasma_frequency_eV": 0.28, "rms_fermi_velocity_1e5_m_per_s": 2.15, "resistivity_times_mean_free_path_1e-16_ohm_m2": null, "lowest_plasma_frequency_eV": 0.16, "highest_plasma_frequency_eV": 0.32, "resistivity_times_mean_free_path_along_best_axis_1e-16_ohm_m2": null, "resistivity_times_mean_free_path_along_worst_axis_1e-16_ohm_m2": null}, "structure": {"cell": {"a": 4.53, "c": 55.433}, "sites": [["Hg", "3a", 0, 0, 0], ["Hg", "3a", 0, 0, 0.1949], ["Hg", "3a", 0, 0, 0.3904], ["Hg", "3a", 0, 0, 0.5973], ["Hg", "3a", 0, 0, 0.7925], ["Te", "3a", 0, 0, 0.1443], ["Te", "3a", 0, 0, 0.5467], ["Te", "3a", 0, 0, 0.742], ["Te", "3a", 0, 0, 0.9489], ["S", "3a", 0, 0, 0.3444]], "relaxed_in": "r²SCAN+rVV10", "starting_structure": "a calculated one from the Alexandria database"}, "ground_state": {"method": "r²SCAN+rVV10", "program": "dft", "energy_above_hull_meV_per_atom": 34, "magnetic_order": "none"}, "notes_on_the_results": {"notes": ["The plasma frequency is 0.32 eV in the ab plane and 0.16 along c, with a root mean square of 0.28.", "The resistivity times λ is 1200 × 10⁻¹⁶ Ω m² in the ab plane and 4900 along c, with a harmonic mean of 1600. A product of over 999 isn't given as a value, since it is only rough, and the k-mesh's noise can make it far too low.", "A plasma frequency under 0.2 eV may be mostly the k-mesh's noise.", "In this method it has few carriers, whose number rests on a slight overlap of the bands, so these figures are only rough.", "The remaining notes are on the crystal's structure and ground state.", "The ground state's bands, in r²SCAN+rVV10, touch or overlap only slightly, and that functional can close a real gap."]}, "run_times": {"this_property": ["r²SCAN+rVV10 single point with band energies, 4 runs (10 atoms, 169 k-points): from 27 s (bands at 72 k-points) to 1.8 min (bands at 320 k-points) on 4 vCPUs, summing to 4.1 min.", "r²SCAN+rVV10 single point with band energies, 3 runs (10 atoms, 169 k-points): from 23 s (bands at 320 k-points) to 49 s (bands at 165 k-points) on 16 vCPUs, summing to 1.9 min.", "BoltzTraP2, band interpolation and Boltzmann transport, 4 runs (10 atoms, 5 bands): from 2 s (28 irreducible k-points) to 4 s (512 irreducible k-points) on 4 vCPUs (AMD EPYC), summing to 11 s.", "Together these used 48 vCPU-minutes."]}}